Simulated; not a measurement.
{"formula": "Y11Co4Zn9", "space_group": "Cmmm", "property": "Bader charges", "method": {"name": "r²SCAN, with Bader's analysis of the density", "program": "our DFT code", "known_error": "In our tests on over 100 crystals, our DFT code's and VASP's mean charges of an element differed by 0.01 e in the median, and by about 0.3 e at most, in perchlorates, where our DFT code's match a calculation with all the electrons."}, "notes": ["Sites are numbered by element in the order of the structure's list, and are given only where an element's atoms differ by 0.05 e or more.", "A Bader charge is not an oxidation state: in a salt it's usually smaller, and in an alloy it also counts how the atoms share the space.", "Our own script averages the atoms' charges, and gives any maximum of the density on a bond between two like atoms of a non-metal or metalloid to those atoms.", "Electrons between the atoms, as in an electride, count as an atom's unless the density has a maximum there.", "The remaining notes are on the crystal's structure and ground state.", "r²SCAN puts the magnetic metals Cr, Fe and Co too low in energy beside many of their compounds, so one that has been made can seem unstable, most of all where that element is among its competing phases.", "r²SCAN can give a metal moments that are too large, or that the real one lacks, and can choose the wrong order."], "structure": {"cell": {"a": 13.742, "b": 20.59, "c": 3.583}, "sites": [["Y", "2a", 0, 0, 0], ["Y", "4g", 0.2865, 0, 0], ["Y", "4i", 0, 0.1684, 0], ["Y", "4i", 0, 0.3619, 0], ["Y", "8p", 0.2494, 0.1672, 0], ["Co", "8q", 0.1374, 0.4096, 0.5], ["Zn", "2c", 0.5, 0, 0.5], ["Zn", "8q", 0.1056, 0.2631, 0.5], ["Zn", "8q", 0.14, 0.0739, 0.5]], "relaxed_in": "r²SCAN", "starting_structure": "a calculated one from the Alexandria database"}, "values": {"mean_charges_e": {"Y": 1.46, "Co": -1.35, "Zn": -1.19}, "charges_of_unlike_sites_e": {"Y1": 1.46, "Y2": 1.5, "Y3": 1.43, "Y4": 1.5, "Y5": 1.44, "Zn1": -0.34, "Zn2": -1.29, "Zn3": -1.29}, "mean_basin_volumes_Å3": {"Y": 17.0, "Co": 21.9, "Zn": 25.8}}, "ground_state": {"method": "r²SCAN", "program": "our DFT code", "energy_above_hull_meV_per_atom": 42, "magnetic_order": "ferromagnetic"}, "run_times": {"this_property": ["Our DFT code, r²SCAN single point with Bader charges (24 atoms, 168 k-points, spin-polarised): 71 s on 16 vCPUs (AMD EPYC)."]}}